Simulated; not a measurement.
{"conductor": "Rh (fcc)", "boundary": "Σ49 (9-14)[11-2] symmetric tilt boundary", "disorientation_deg": 43.6, "series": ["The resistance of grain boundaries in Rh (fcc): symmetric tilt about [11-2]", "The resistance of the Σ49 (9-14)[11-2] symmetric tilt boundary in cubic conductors"], "method": "Landauer transmission at zero bias between two semi-infinite perfect crystals, from plane-wave PAW DFT in our DFT code, in r²SCAN, PBEsol and LAK (the meta-GGA of Lebeda, Aschebrock and Kümmel), all on one structure. The junction's potential comes from a slab of 253 atoms, with about 15 Å or more of each crystal, k-points that span 38 Å or more, a Gaussian smearing of 0.1 eV and no search for lower electronic states. Each crystal's potential comes from a bulk run of its own. The plane waves fade out smoothly around 450 eV in r²SCAN, 360 eV in PBEsol and 570 eV in LAK. The conductance per area, G, is averaged over the electrons' energies at 300 K, with the atoms at rest, and is summed over 190 inequivalent k-points in r²SCAN, which the program refined. With G₁ and G₂ the perfect crystals' ballistic conductances, the specific resistance is 1/G − (1/G₁ + 1/G₂)/2, a formula that takes the arriving electrons' directions to be randomised. 1 fΩ m² is 10⁻¹⁵ Ω m². In r²SCAN, PBEsol and LAK we left out the program's second self-consistent run, at 300 K and on refined k-points.", "structure_found_by": "The clean boundary is flat, ordered and at 0 K. 2,508 trials on interatomic potentials, ranked by the learned potential PET-MAD, proposed its forms. r²SCAN relaxed the best in a periodic bicrystal, whose boundaries are about 13 Å apart, and this is the lowest that ended soundly, or the simplest that ties with it. It was then set between two perfect crystals at r²SCAN's lattice, which were held at the offset of that bicrystal's grains, and r²SCAN relaxed the 19 Å between them again, in a slab with about 7 Å or more of each.", "tests": "On 15 ordered grain boundaries in 11 conductors, 25 Å of each crystal in the slab changed the resistance by at most 0.5%. Relaxing a region about 10 Å thicker around each of those boundaries changed its resistance by at most 2%. As a second code, SIESTA with TBtrans repeated 200 of our smaller ordered boundaries in PBEsol, on the same structures and by the same formula. Of those, 95 had a guest, and 183 were drawn at random. It gave no result on 2 more. Our DFT code's whole resistance differed from SIESTA's by a median 1.3%, and by at most 20%.", "lab_check": "This method missed its lab check. As a share of what measured polycrystals show for each boundary crossed, which is itself uncertain by up to twofold, the median resistance of clean coincidence boundaries was about 90% in Al, 20% in Cu and 20% in Ni. Against less certain measurements it was about 50% in Au and 80% in Mo. Aluminium's coherent twin resisted 9 times as much as in its one measurement, in each of two programs. Earlier studies by this method missed too, as real boundaries in bulk metals resisted more than the calculated ones.", "results": {"r²SCAN": {"specific_resistance_fOhm_m2": 0.417, "conductance_per_fOhm_m2": 1.189, "perfect_crystal's_ballistic_conductance_per_fOhm_m2": 2.36, "percent_of_channels_reflected": 49.5, "program's_estimate_of_the_k_sum's_error_in_the_conductance_percent": 0.9}, "PBEsol": {"specific_resistance_fOhm_m2": 0.425, "conductance_per_fOhm_m2": 1.173, "perfect_crystal's_ballistic_conductance_per_fOhm_m2": 2.34, "percent_of_channels_reflected": 49.9, "program's_estimate_of_the_k_sum's_error_in_the_conductance_percent": 1.0}, "LAK": {"specific_resistance_fOhm_m2": 0.405, "conductance_per_fOhm_m2": 1.21, "perfect_crystal's_ballistic_conductance_per_fOhm_m2": 2.38, "percent_of_channels_reflected": 49.0, "program's_estimate_of_the_k_sum's_error_in_the_conductance_percent": 0.9}}, "range_across_methods_as_percent_of_their_mean": 4.9, "resistivity_that_one_such_boundary_across_a_line_every_10_nm_would_add_uOhm_cm": {"r²SCAN": 4.17, "PBEsol": 4.25, "LAK": 4.05}, "copper_calculated_likewise": {"boundary": "Σ49 (9-14)[11-2] symmetric tilt boundary", "specific_resistance_fOhm_m2": {"r²SCAN": 0.153, "PBEsol": 0.151, "LAK": 0.157}, "this_boundary's_over_that": {"r²SCAN": 2.7, "PBEsol": 2.8, "LAK": 2.6}}, "the_boundary": {"about": "In r²SCAN, for the clean boundary in the periodic bicrystal. A bond joins atoms within 3.24 Å. An atom is disturbed if its neighbours lie, as a root mean square, over a tenth of the shortest bond from their places in either grain.", "lattice_constants_A": [3.801, 3.801, 3.801], "energy_J_m2": 1.633, "excess_volume_A3_per_A2": 0.36, "repeat's_area_A2": 71.5, "the_boundary's_plane_is": "no mirror or glide plane", "disturbed_atoms_per_nm2": 32.2, "net_bonds_missing_per_nm2": 16.8, "shortest_distances_A": {"bicrystal": {"Rh–Rh": 2.34}, "bulk": {"Rh–Rh": 2.69}}}, "its_electrons": {"method": "r²SCAN", "percent_reflected_at_0.15_eV_below_the_Fermi_level_at_it_and_0.15_eV_above": [50, 49, 49], "least_and_most_Bader_charge_e": {"between_the_crystals": {"Rh": [-0.05, 0.02]}, "in_the_lower_crystal": {"Rh": 0.0}}}, "structure": {"repeat_in_the_plane_A": [[4.6548, 0.0, 0.0], [-1.5516, 15.36, 0.0]], "lower_crystal": {"fills_the_heights_below_A": 3.344, "vectors_A": [[-4.6548, 0.0, 0.0], [1.5516, -15.36, 0.0], [0.7758, 5.9559, 0.192]], "atoms_A": [["Rh", 2.235, 9.463, 6.511]]}, "atoms_between_A": [["Rh", 3.792, 6.325, 3.432], ["Rh", -0.089, 12.285, 3.631], ["Rh", 2.239, 2.876, 3.818], ["Rh", 3.011, 8.841, 4.023], ["Rh", -0.873, 14.783, 4.218], ["Rh", 1.459, 5.383, 4.402], ["Rh", 2.237, 11.349, 4.593], ["Rh", -0.089, 1.925, 4.776], ["Rh", 0.683, 7.895, 4.978], ["Rh", 1.452, 13.845, 5.176], ["Rh", 3.787, 4.436, 5.36], ["Rh", -0.09, 10.408, 5.546], ["Rh", 2.238, 0.985, 5.739], ["Rh", 3.019, 6.946, 5.909], ["Rh", -0.878, 12.906, 6.144], ["Rh", 1.459, 3.497, 6.31], ["Rh", 2.238, 9.478, 6.509], ["Rh", 4.563, 0.042, 6.721], ["Rh", 0.691, 6.008, 6.886], ["Rh", 1.458, 11.965, 7.099], ["Rh", 3.792, 2.55, 7.256], ["Rh", -0.095, 8.536, 7.458], ["Rh", 0.679, 14.467, 7.675], ["Rh", 3.017, 5.074, 7.846], ["Rh", -0.86, 11.034, 8.068], ["Rh", 1.464, 1.609, 8.232], ["Rh", 2.239, 7.595, 8.381], ["Rh", 3.006, 13.533, 8.662], ["Rh", 0.684, 4.123, 8.8], ["Rh", 1.458, 10.109, 9.016], ["Rh", 3.785, 0.674, 9.219], ["Rh", -0.107, 6.662, 9.356], ["Rh", 0.701, 12.583, 9.598], ["Rh", 3.051, 3.148, 9.719], ["Rh", -0.883, 9.17, 10.001], ["Rh", -0.073, 15.12, 10.179], ["Rh", 2.228, 5.754, 10.29], ["Rh", 2.986, 11.609, 10.619], ["Rh", 0.676, 2.188, 10.725], ["Rh", 1.472, 8.213, 10.803], ["Rh", 2.237, 14.188, 11.209], ["Rh", -0.113, 4.841, 11.309], ["Rh", 0.636, 10.733, 11.62], ["Rh", 2.98, 1.269, 11.795], ["Rh", 3.68, 7.294, 11.868], ["Rh", -0.141, 13.26, 11.921], ["Rh", 2.161, 3.855, 11.945], ["Rh", 0.821, 8.676, 13.09], ["Rh", -0.001, 2.85, 13.119], ["Rh", 2.364, 12.248, 13.117], ["Rh", 0.747, 0.238, 13.213], ["Rh", 1.599, 6.129, 13.228], ["Rh", 3.191, 9.713, 13.646], ["Rh", 2.399, 3.718, 14.262], ["Rh", 0.088, 13.163, 14.291], ["Rh", -0.719, 7.079, 14.377], ["Rh", 3.125, 1.145, 14.447], ["Rh", 0.877, 10.668, 14.672], ["Rh", 0.072, 4.666, 14.978], ["Rh", 2.412, 14.088, 15.05], ["Rh", 1.677, 8.073, 15.346], ["Rh", 0.833, 2.07, 15.492], ["Rh", 3.189, 11.547, 15.655], ["Rh", 2.41, 5.61, 15.962], ["Rh", 0.091, 15.0, 16.082], ["Rh", -0.676, 9.047, 16.24], ["Rh", 3.207, 3.028, 16.545], ["Rh", 0.881, 12.482, 16.668], ["Rh", 0.099, 6.548, 16.88], ["Rh", 3.969, 0.562, 17.03], ["Rh", 1.651, 9.989, 17.207], ["Rh", 0.86, 3.999, 17.456], ["Rh", 3.191, 13.417, 17.595], ["Rh", 2.424, 7.478, 17.829], ["Rh", 1.635, 1.486, 18.01], ["Rh", -0.676, 10.907, 18.169], ["Rh", 3.199, 4.951, 18.403], ["Rh", 0.865, 14.355, 18.577], ["Rh", 0.089, 8.419, 18.768], ["Rh", 3.97, 2.429, 19.004], ["Rh", 1.647, 11.843, 19.156], ["Rh", 0.877, 5.897, 19.363], ["Rh", -1.461, 15.288, 19.543], ["Rh", 2.421, 9.352, 19.727], ["Rh", 1.64, 3.381, 19.934], ["Rh", -0.689, 12.784, 20.102], ["Rh", 3.202, 6.835, 20.32], ["Rh", 2.418, 0.87, 20.509], ["Rh", 0.093, 10.284, 20.691], ["Rh", 3.971, 4.325, 20.887], ["Rh", 1.638, 13.725, 21.065], ["Rh", 0.869, 7.779, 21.257], ["Rh", 0.094, 1.813, 21.468], ["Rh", 2.421, 11.23, 21.648], ["Rh", 1.648, 5.273, 21.854], ["Rh", -0.683, 14.668, 22.039], ["Rh", 3.201, 8.723, 22.231]], "upper_crystal": {"fills_the_heights_above_A": 22.325, "vectors_A": [[4.6548, 0.0, 0.0], [-1.5516, 15.36, 0.0], [-0.7758, -5.9559, 0.192]], "atoms_A": [["Rh", 0.869, 5.897, 19.35]]}}, "run_times": ["r²SCAN relaxation between two leads, in our DFT code (169 atoms): 30 s on one H100.", "r²SCAN transmission in our DFT code (253 atoms): 371 s on one H100.", "PBEsol transmission in our DFT code (253 atoms): 339 s on one H100.", "LAK transmission in our DFT code (253 atoms): 468 s on one H100."]}